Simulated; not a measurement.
{"property": "core-level binding energies and their shifts (XPS)", "surface": "amorphous Si₃N₄ with 4.3 F and 4.3 NH per nm²", "species": "pyridine (pyridine), adsorbed whole. Its N is bonded to 1 Si of the surface.", "structure_from": "r²SCAN+rVV10 in our DFT code relaxed it, after a search with a learned potential. It's the lowest structure found in which the adsorbate stays whole, and its reactions, which may lead lower, weren't searched for. In that functional it lies at -0.97 eV from the clean slab and the free adsorbate.", "slab": "The slab was cut from a glass that learned NEP potentials quenched from the melt, and that r²SCAN+rVV10 relaxed to zero stress. Its lower part is held, and the cut bonds there are capped with H. The learned PET-MAD-S 1.6 annealed both the glass and the slab's top, and r²SCAN+rVV10 then chose among several forms. Here its cell has 31 Si, 42 N, 23 H, 5 F and 5 C in all, on 1.16 nm², which makes 0.86 of the added species per nm². This is one patch of 1.2 nm² of one glass, whose sites differ from each other and from other patches'. Its top has tetrahedra that share an edge, which may be unusually reactive. The clean face is metastable, as a rearranged form of a slab of 95 atoms lies about 1.7 eV lower in r²SCAN+rVV10.", "definition": "A binding energy is the energy that takes one electron out of that atom's core shell, with the other electrons relaxed and the nuclei held, as in the main line of an X-ray photoelectron spectrum (XPS). It counts from the clean face's vacuum level, with the substrate's own lines held where they are on the clean face, as spectra are aligned in practice. A measured spectrum counts from the sample's Fermi level, and so lies several eV lower, so it's the distances between the lines here, the substrate's included, that compare with one. A shift is this line less the other, so that a positive one is a higher binding energy. Its initial-state part is the change in the depth of the shell's Kohn–Sham level without a hole, and its final-state part is the rest, which is negative where the hole is better screened. Satellites, multiplets and vibrations are left out.", "method": "Plane-wave PAW DFT in VASP 6.6.1, in r²SCAN, HSE06 and PBEsol, all on that one structure, with a cutoff of 450 eV, real-space projectors, Gaussian smearing of 0.05 eV, the Γ point, and the Coulomb kernel cut off across the vacuum. The PAW files are Si_GW, N_GW, H, F and C. Each energy is the difference of two self-consistent total energies, with and without the hole (ΔSCF). The hole is spherical and has no spin, and the rest of the core is frozen. The runs have no spin. The electron leaves the slab. Our own classical correction turns the thin slab, with a hole in every cell, into a thick solid with one hole. It treats the hole as a charge in a layered dielectric (after Komsa and Pasquarello, Phys. Rev. Lett. 110, 095505, 2013), whose permittivity is the slab's own answer to a field in r²SCAN. With a hole the bands' fillings are held, with few or no empty bands, so VASP's warnings of too few bands and of their order are expected. The energy is minimised until a step gains under 3 meV, or for at most 16 steps (twice, if those still gain over 30), in PBEsol from the ground state's orbitals, and then in each other functional from the last one's. That aims at the state which grows out of the ground state, though where the hole pulls an empty level down, electrons can drift into it. Charges are Bader's, from critic2, and count the hole's own. They're only a rough guide to a shift, since a hole makes its atom's basin swell, and the border between two atoms of one element moves easily. So a species' gain of Bader electrons overstates what the hole draws from the slab, most of all where its atom is bonded to the surface. A bond here is a distance within about 0.4 Å of the sum of two covalent radii.", "scale": "The calculation gives only differences, so each functional is made to match one measured line of each element, which no shift depends on: N 1s at 405.52 eV in NH3 gas (as given by Jana and Herbert, 2023); C 1s at 290.84 eV in CH4 gas (as given by Wang and Chong, 2025); Si 2p3/2 at 107.1 eV in SiH4 gas (our estimate from the 107.3 eV that Ozaki et al., 2016 give for Si 2p, which we take for the doublet's centre).", "known_errors": "Our lab check was on OH, water and small molecules on oxides, half of them on TiO₂. r²SCAN missed 14 measured shifts between two lines of one element in one sample by 0.30 eV on average, or 11% of their mean size (HSE06 by 0.31 eV and PBEsol by 0.29 eV), and by 1.1 at most, and had the right sign in 14 of the 14 of 0.2 eV or more. It missed 4 distances between lines of unlike elements by 0.34 eV on average, or 0.16% (HSE06 by 0.26 eV and PBEsol by 0.53 eV), and by 0.5 at most. That met our own marks. It had no case like this one, with such a species on this sort of substrate, so these values' errors may be larger. On the molecules by which we chose the PAW files, r²SCAN's shifts differed on average from those of all-electron PySCF, whose whole core relaxes, by 0.04 eV for N (1%; 8 molecules; 0.02 eV in the final-state part alone), 0.05 eV for C (1%; 10 molecules; 0.03 eV in the final-state part alone) and 0.18 eV for Si (7%; 6 molecules; 0.11 eV in the final-state part alone). In tests on a few insulators and semiconductors, a line moved by 0.03 eV on average and 0.16 at most with the holes twice as far apart, at the same coverage (21 holes, in PBEsol); by 0.03 eV on average and 0.10 at most with a thicker slab (9 holes, in PBEsol); by 0.01 eV on average and 0.08 at most with a finer k-mesh (15 holes, in PBEsol); by 0.03 eV on average and 0.13 at most with a cutoff of 600 eV and exact projectors (9 holes, in r²SCAN). Between our thin slabs of one compound, the distance of the substrate's own lines from each other varies by up to about 0.4 eV (0.7 in SrTiO₃). No shift of a surface species from a free molecule was checked against measurements, and such a one also has the error of the face's vacuum level. The lines are for this coverage, and include the field of the species in the other cells. In three PBEsol tests outside metals, a quarter of the coverage moved a line by 0.14 to 0.37 eV, or 14 to 27% of the species' change to the vacuum level. A line also depends on its structure: bonds 0.02 Å shorter moved one molecule's Hf 4f by 0.22 eV.", "substrate": {"about": "Its own lines are of a hole on one atom near the clean slab's middle, which is only 5 Å under its outermost atoms, moved by their initial-state shifts to the mean of that element's atoms there.", "binding_energy_eV": {"Si 2p3/2": {"r²SCAN": 107.01, "HSE06": 107.09, "PBEsol": 106.86}, "N 1s": {"r²SCAN": 402.81, "HSE06": 402.91, "PBEsol": 402.93}}, "standard_deviation_of_those_atoms'_levels_in_r²SCAN_eV": {"Si": 0.25, "N": 0.38}, "electronic_permittivity_in_the_slab's_middle_in_r²SCAN": 4.1, "change_of_the_vacuum_level_from_the_clean_face's_in_r²SCAN_eV": -1.32}, "lines": [{"line": "N 1s", "atom": "N1", "which_is": "N in pyridine, bonded to 2 C, and to Si of the surface", "atoms_like_it_with_itself": 1, "bond_lengths_ang": {"C": [1.34, 1.34], "surface Si": [2.12]}, "height_over_the_clean_face's_outermost_heavy_atom_ang": 0.1, "doubt": "Its energy was slow to settle, probably as electrons drifted into a level that the hole pulls down. So every functional's value may include some or all of that transfer, and a measured line may be split, or lie higher. ", "binding_energy_eV": {"r²SCAN": 405.75, "HSE06": 405.86, "PBEsol": 405.81}, "shifts": [{"from": "the substrate's own line", "eV": {"r²SCAN": 2.94, "HSE06": 2.95, "PBEsol": 2.88}, "initial-state_part_in_r²SCAN_eV": 2.68, "final-state_part_in_r²SCAN_eV": 0.26}, {"from": "free pyridine's N bonded to 2 C", "eV": {"r²SCAN": 1.17, "HSE06": 1.24, "PBEsol": 1.13}, "initial-state_part_in_r²SCAN_eV": 2.64, "final-state_part_in_r²SCAN_eV": -1.47}], "in_r²SCAN": {"bader_charge_without_and_with_the_hole_e": [-1.42, -1.25], "species'_gain_of_bader_electrons_with_the_hole": 0.17, "correction_for_the_hole's_images_already_included_eV": 2.68}}, {"line": "C 1s", "atom": "C2", "which_is": "C in pyridine, bonded to H, N and C", "atoms_like_it_with_itself": 2, "bond_lengths_ang": {"H": [1.08], "N": [1.34], "C": [1.38]}, "height_over_the_clean_face's_outermost_heavy_atom_ang": 0.3, "rerun": "So r²SCAN and HSE06 were run again from r²SCAN's own ground state, which stops sooner, with less of that transfer, and those are the values here. Where a transfer is real, the first value may be the better one. PBEsol's correction for the images takes the new dipole too. At first r²SCAN gave 291.68 eV.", "doubt": "Its energy was slow to settle, probably as electrons drifted into a level that the hole pulls down. So every functional's value may include some or all of that transfer, and a measured line may be split, or lie higher. ", "binding_energy_eV": {"r²SCAN": 291.82, "HSE06": 291.93, "PBEsol": 291.76}, "shifts": [{"from": "free pyridine's C bonded to H, N and C", "eV": {"r²SCAN": 0.48, "HSE06": 0.54, "PBEsol": 0.37}, "initial-state_part_in_r²SCAN_eV": 1.76, "final-state_part_in_r²SCAN_eV": -1.28}], "in_r²SCAN": {"bader_charge_without_and_with_the_hole_e": [0.48, -0.71], "species'_gain_of_bader_electrons_with_the_hole": 0.17, "correction_for_the_hole's_images_already_included_eV": 2.71}}, {"line": "C 1s", "atom": "C3", "which_is": "C in pyridine, bonded to H and 2 C", "atoms_like_it_with_itself": 3, "bond_lengths_ang": {"H": [1.08], "C": [1.39, 1.39]}, "height_over_the_clean_face's_outermost_heavy_atom_ang": 2.2, "doubt": "Its energy was slow to settle, probably as electrons drifted into a level that the hole pulls down. So every functional's value may include some or all of that transfer, and a measured line may be split, or lie higher. ", "binding_energy_eV": {"r²SCAN": 291.2, "HSE06": 291.34, "PBEsol": 291.21}, "shifts": [{"from": "free pyridine's C bonded to H and 2 C (the one at 290.70 eV in r²SCAN, 1.39 and 1.39 Å from its heavy neighbours)", "eV": {"r²SCAN": 0.49, "HSE06": 0.6, "PBEsol": 0.4}, "initial-state_part_in_r²SCAN_eV": 1.71, "final-state_part_in_r²SCAN_eV": -1.22}], "in_r²SCAN": {"bader_charge_without_and_with_the_hole_e": [0.14, -1.22], "species'_gain_of_bader_electrons_with_the_hole": 0.24, "range_of_the_like_atoms'_initial-state_shifts_from_this_one_eV": [-0.05, 0.27], "correction_for_the_hole's_images_already_included_eV": 2.78}}, {"line": "Si 2p3/2", "atom": "Si4", "which_is": "surface Si bonded to 4 N, and to N of the species", "atoms_like_it_with_itself": 1, "bond_lengths_ang": {"N": [1.74, 1.78, 1.82, 1.85], "species N": [2.12]}, "height_over_the_clean_face's_outermost_heavy_atom_ang": -1.5, "binding_energy_eV": {"r²SCAN": 107.13, "HSE06": 107.22, "PBEsol": 106.97}, "shifts": [{"from": "the substrate's own line", "eV": {"r²SCAN": 0.11, "HSE06": 0.13, "PBEsol": 0.11}, "initial-state_part_in_r²SCAN_eV": 0.14, "final-state_part_in_r²SCAN_eV": -0.03}], "in_r²SCAN": {"bader_charge_without_and_with_the_hole_e": [3.06, 2.87], "correction_for_the_hole's_images_already_included_eV": 2.36}}], "agreement_of_the_functionals": {"shifts_whose_sign_they_agree_on": 5, "shifts_whose_sign_they_disagree_on": 0, "their_mean_span": "0.11 eV, or 11% of the shifts' mean size"}, "clean_face's_top_atoms'_binding_energies_in_r²SCAN_eV": ["N bonded to H and 2 Si, 1.8 Å deep: 403.38", "Si bonded to F and 3 N, 2.2 Å deep: 107.42", "Si bonded to F and 3 N, 1.5 Å deep: 107.99", "Si bonded to 4 N, 3.0 Å deep: 107.02", "N bonded to 3 Si, 3.1 Å deep: 402.11", "N bonded to 3 Si, 2.1 Å deep: 403.18"], "structure": {"about": "In Å, with z along the outward normal. The atoms with lines are numbered, and the rest of the species and the slab's nearest atoms follow.", "cell_ang": [[10.728, 0.0, 0.0], [0.593, 10.854, 0.0], [0.0, 0.0, 22.0]], "atoms": ["N1 0.00 0.00 0.00", "C2 0.17 -1.32 0.18", "C3 1.11 0.39 2.08", "Si4 -1.10 0.66 -1.69", "C 1.31 -0.97 2.24", "C 0.44 0.84 0.94", "C 0.82 -1.84 1.28", "H 1.83 -1.34 3.11", "H 1.46 1.11 2.80", "H 0.26 1.89 0.75", "H -0.23 -1.96 -0.60", "H 0.94 -2.91 1.37", "N -2.53 0.13 -0.85", "N -0.37 2.27 -1.48", "N -0.26 -0.63 -2.66", "N -2.27 1.08 -3.05", "F -1.87 -3.66 -1.02", "H -2.52 -0.55 -0.10", "Si -3.37 -0.03 -2.34", "H 2.33 0.55 -1.27", "Si 1.06 2.11 -2.54", "N 0.14 1.97 -4.00", "Si -1.34 -1.51 -3.70", "Si -1.43 3.65 -1.61", "N 1.97 0.68 -2.21", "F -1.89 4.04 -0.14", "N -2.93 -1.54 -3.06", "Si 1.39 -0.66 -3.18", "N -0.99 -3.25 -3.53", "Si -2.85 2.46 -3.87", "Si -1.86 -4.36 -2.48", "N 1.73 -2.31 -3.57", "N -2.95 3.62 -2.55"]}, "run_times": ["the ground state of a slab in VASP, in PBEsol and then r²SCAN and then HSE06, with its answer to a field (106 atoms): 552 s on 16 vCPUs (Intel Xeon).", "a core hole of a slab in VASP, in PBEsol and then r²SCAN and then HSE06, 4 runs (106 atoms): 334 to 693 s each on 16 vCPUs (AMD EPYC, Intel Xeon).", "a core hole of a slab in VASP, in r²SCAN and then HSE06 (106 atoms): 426 s on 16 vCPUs (AMD EPYC)."]}